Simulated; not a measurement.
{"series": "Reduction of Te(VI) with 5 × fluoride, at a net charge of q, to Te(IV), with a proton for each electron", "what_changes": "the net charge q, by protons", "about": "These values are gathered from the members' own records, and the series may have further members that aren't given here. A pair of members is compared in the methods that have both. The methods disagree on it if two put it in opposite orders, each by more than any stated margin, and it's otherwise too close to tell if one is within that margin. Signs are counted likewise. A percentage is null where the mean size is within the margin. Agreement between methods doesn't show that they're right.", "quantities": [{"quantity": "standard potential against the hydrogen electrode, in V, with 12 outer waters", "methods_and_checks": ["Single points in def2-TZVPD and SMD water, with any CCSD(T) in a local approximation (DLPNO) and near its basis limit, on B3LYP-D4's structures and vibrations of the lowest forms that a learned potential proposed, at 25 °C. Any CCSD(T) has ωB97M-V's outer waters. All methods share their arrangements, which scatter by about 6 kJ/mol a solute, so small differences between members may be chance. Against 76 potentials that were measured, or follow from measured constants, ωB97M-V's values with 12 outer waters were 0.20 V off on average (34% of their mean size), with a mean error of +0.12. The other methods' average misses were: PBE0-D3(BJ) 0.19, r²SCAN-D4 0.31, CCSD(T) 0.08 (on 12). Between like-charged cases that differ only in the ion or the ligand, the 104 changes were off by 35% of their measured mean size, and 96% of the 83 of 0.2 V or more had the right sign. Within one oxidation state, the 46 changes were off by 14% of their measured mean size, and 100% of the 35 of 0.2 V or more had the right sign. The check of ωB97M-V, whose marks were 0.3 V, 50% and 85%, was passed."], "members": [{"member": "q = −1", "note": "[TeOF₅]⁻ + 2 H⁺ + 2 e⁻ ⇌ [TeF₅(H₂O)]⁻.", "ωB97M-V": 1.29, "PBE0-D3(BJ)": 1.27, "r²SCAN-D4": 1.17}, {"member": "q = −2", "note": "[TeOF₅(OH)]²⁻ + 2 H⁺ + 2 e⁻ ⇌ [TeF₅(OH)]²⁻ + H₂O.", "ωB97M-V": 1.37, "PBE0-D3(BJ)": 1.45, "r²SCAN-D4": 1.25, "CCSD(T)": 1.29}], "agreement": {"margin": 0.05, "all methods": {"on_each_member's_sign": {"agree": 2, "disagree": 0}, "on_each_pair's_order": {"agree": 1, "disagree": 0}}, "PBE0-D3(BJ) against ωB97M-V": {"on_each_member's_sign": {"agree": 2, "disagree": 0}, "on_each_pair's_order": {"agree": 1, "disagree": 0}, "mean_difference": 0.03, "mean_absolute_difference_as_percent_of_the_mean_size": 3.8, "mean_absolute_difference_in_changes_between_members_as_percent_of_their_mean_size": 125.0}, "r²SCAN-D4 against ωB97M-V": {"on_each_member's_sign": {"agree": 2, "disagree": 0}, "on_each_pair's_order": {"agree": 1, "disagree": 0}, "mean_difference": -0.12, "mean_absolute_difference_as_percent_of_the_mean_size": 9.0, "mean_absolute_difference_in_changes_between_members_as_percent_of_their_mean_size": 0.0}}}, {"quantity": "standard potential against the hydrogen electrode, in V, with no outer waters", "methods_and_checks": ["Single points in def2-TZVPD and SMD water, with any CCSD(T) in a local approximation (DLPNO) and near its basis limit, on B3LYP-D4's structures and vibrations of the lowest forms that a learned potential proposed, at 25 °C. Each species' form was chosen by ωB97M-V, allowing for outer waters, and so needn't be its lowest without them, or in another method. Against 76 potentials that were measured, or follow from measured constants, ωB97M-V's values with no outer waters were 0.47 V off on average (83% of their mean size), with a mean error of +0.43. The other methods' average misses were: PBE0-D3(BJ) 0.36, r²SCAN-D4 0.27, LC-ωPBE-D3(BJ) 0.44, CCSD(T) 0.29 (on 12). Between like-charged cases that differ only in the ion or the ligand, the 104 changes were off by 29% of their measured mean size, and 99% of the 83 of 0.2 V or more had the right sign. Within one oxidation state, the 46 changes were off by 18% of their measured mean size, and 100% of the 35 of 0.2 V or more had the right sign. The check of ωB97M-V, whose marks were 0.3 V, 50% and 85%, was missed."], "members": [{"member": "q = −1", "note": "[TeOF₅]⁻ + 2 H⁺ + 2 e⁻ ⇌ [TeF₅]⁻ + H₂O.", "ωB97M-V": 1.37, "PBE0-D3(BJ)": 1.37, "r²SCAN-D4": 1.22, "LC-ωPBE-D3(BJ)": 1.33, "CCSD(T)": 1.27}, {"member": "q = −2", "note": "[TeOF₅(OH)]²⁻ + 2 H⁺ + 2 e⁻ ⇌ [TeF₅(OH)]²⁻ + H₂O.", "ωB97M-V": 1.26, "PBE0-D3(BJ)": 1.32, "r²SCAN-D4": 1.14, "LC-ωPBE-D3(BJ)": 1.23, "CCSD(T)": 1.19}], "agreement": {"margin": 0.05, "all methods": {"on_each_member's_sign": {"agree": 2, "disagree": 0}, "on_each_pair's_order": {"agree": 0, "disagree": 0, "too_close_to_tell": 1}}, "PBE0-D3(BJ) against ωB97M-V": {"on_each_member's_sign": {"agree": 2, "disagree": 0}, "on_each_pair's_order": {"agree": 0, "disagree": 0, "too_close_to_tell": 1}, "mean_difference": 0.03, "mean_absolute_difference_as_percent_of_the_mean_size": 2.3, "mean_absolute_difference_in_changes_between_members_as_percent_of_their_mean_size": 54.5}, "r²SCAN-D4 against ωB97M-V": {"on_each_member's_sign": {"agree": 2, "disagree": 0}, "on_each_pair's_order": {"agree": 1, "disagree": 0}, "mean_difference": -0.135, "mean_absolute_difference_as_percent_of_the_mean_size": 10.3, "mean_absolute_difference_in_changes_between_members_as_percent_of_their_mean_size": 27.3}, "LC-ωPBE-D3(BJ) against ωB97M-V": {"on_each_member's_sign": {"agree": 2, "disagree": 0}, "on_each_pair's_order": {"agree": 1, "disagree": 0}, "mean_difference": -0.035, "mean_absolute_difference_as_percent_of_the_mean_size": 2.7, "mean_absolute_difference_in_changes_between_members_as_percent_of_their_mean_size": 9.1}, "CCSD(T) against ωB97M-V": {"on_each_member's_sign": {"agree": 2, "disagree": 0}, "on_each_pair's_order": {"agree": 1, "disagree": 0}, "mean_difference": -0.085, "mean_absolute_difference_as_percent_of_the_mean_size": 6.5, "mean_absolute_difference_in_changes_between_members_as_percent_of_their_mean_size": 27.3}}}]}